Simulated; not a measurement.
{"formula": "RbFeP2O7", "space_group": "P2_1/c", "property": "surface energy and band edges", "of": {"face": "(1 1 0)", "termination": "O, with half a plane of Rb2O2 at 0.28 Å and Rb at 1.07 Å beneath it as cut"}, "method": {"name": "r²SCAN+U (U = 2.5 eV on Fe) on a slab, with HSE06 for the band edges that are marked so", "program": "dft", "known_error": "Magnets with a gap are untested, and on ten faces of other crystals ionisation energies were on average 0.8 eV too low in r²SCAN and 0.4 eV off in HSE06, and up to 1.7 and 1.1 too low. No slab in those tests had a U."}, "notes": ["The slab was started in the crystal's magnetic order, and no other was tried at the face.", "The band edges are the crystal's own, and leave out the face's states in the gap.", "The moments are sizes, for each element's outermost atoms, however deep those lie. Each is within a sphere whose radius is about 0.4 of its atom's shortest bond, so a change in that bond at the face changes the value by that alone.", "The cut isn't flat, but goes round some atoms.", "The cut breaks 13.6 Rb–O (2.86 to 3.32 Å) and 3.9 Fe–O (2.02 to 2.03 Å) bonds per nm², for the two new faces together.", "With a U, the d or f electrons at a face may have several states, and no other was sought.", "The slab is bare and stoichiometric. A learned potential (PET-OMat) chose its cut and starting positions, from which r²SCAN+U relaxed it, with its middle held. A reconstruction may have been missed.", "The remaining notes are on the crystal's structure and ground state.", "In our tests on oxides, the gap in r²SCAN with a U missed measured ones by 0.5 eV on average, and was about as often too wide as too narrow.", "r²SCAN+U can choose the wrong magnetic order, or give one to a crystal that really has none."], "values": {"surface_energy_J_per_m2": 0.46, "ionisation_energy_eV": 6.94, "electron_affinity_eV": 4.07, "ionisation_energy_hse06_eV": 7.81, "electron_affinity_hse06_eV": 3.78, "gap_at_face_eV": 2.22, "filled_surface_states_above_valence_top_eV": 0.53, "empty_surface_states_below_conduction_bottom_eV": 0.11, "tensile_surface_stress_averaged_over_directions_N_per_m": 0.9, "outer_atoms_move_out_from_slab_middle_A": {"O": 0.02}, "moment_within_spheres_of_topmost_atoms_μB": {"Fe": 3.94}, "their_moment_within_spheres_in_the_crystal_μB": {"Fe": 4.07}}, "structure": {"cell": {"a": 7.509, "b": 10.04, "c": 8.317, "beta": 105.71}, "sites": [["Rb", "4e", 0.185, 0.1862, 0.0498], ["Fe", "4e", 0.2373, 0.5996, 0.2595], ["P", "4e", 0.1326, 0.5952, 0.8318], ["P", "4e", 0.4347, 0.6333, 0.6871], ["O", "4e", 0.0036, 0.5039, 0.2731], ["O", "4e", 0.0859, 0.7347, 0.7607], ["O", "4e", 0.149, 0.5869, 0.0152], ["O", "4e", 0.3208, 0.6044, 0.5109], ["O", "4e", 0.3319, 0.5556, 0.8075], ["O", "4e", 0.371, 0.0761, 0.77], ["O", "4e", 0.444, 0.7201, 0.2369]], "relaxed_in": "r²SCAN+U (U = 2.5 eV on Fe)", "starting_structure": "a measured one from the Crystallography Open Database", "slab": {"atoms": 132, "thickness_A": 17.6, "surface_cell": {"a": 8.32, "b": 12.54, "gamma": 80.7}}}, "ground_state": {"method": "r²SCAN+U", "program": "dft", "energy_above_hull_meV_per_atom": 0, "magnetic_order": "antiferromagnetic"}, "run_times": {"this_property": ["The learned potential PET-OMat, first guess at the structure, which DFT may not use (44 atoms): 19 s on 4 vCPUs (AMD EPYC).", "The learned potential PET-OMat, screening and relaxations of candidate slabs, 4 runs: from 3.2 min (at most 96 atoms, 1 face) to 17 min (at most 200 atoms, 7 faces) on 16 vCPUs (AMD EPYC), summing to 33 min.", "r²SCAN+U relaxation in a fixed cell, 6 runs (spin-polarised, cell with vacuum): from 62 s (88 atoms, 4 k-points, 6 steps) to 6.0 min (132 atoms, 6 k-points, 9 steps) on 16 vCPUs, summing to 26 min.", "r²SCAN+U single point, 12 runs (spin-polarised): from 22 s (44 atoms, 18 k-points) to 3.1 min (132 atoms, 6 k-points, cell with vacuum) on 16 vCPUs (Intel Xeon), summing to 20 min.", "r²SCAN+U single point with band energies, 4 runs (spin-polarised): from 8 s (44 atoms, 12 k-points, bands at 1 k-point) to 7.7 min (132 atoms, 6 k-points, bands at 17 k-points, cell with vacuum) on 16 vCPUs, summing to 20 min.", "HSE06 single point with band energies (44 atoms, 12 k-points, bands at 2 k-points, spin-polarised): 75 s on 32 vCPUs (Intel Xeon).", "HSE06 single point, 3 runs (88 atoms, spin-polarised, cell with vacuum): from 2.8 min to 8.3 min (both of those: 4 k-points) on 16 vCPUs, summing to 17 min.", "Together these used 32 vCPU-hours.", "These runs were for 3 cuts of its faces together."]}}